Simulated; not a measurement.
{"formula": "Mn2As", "space_group": "P4/nmm", "property": "magnetic ground state among collinear orders", "method": {"name": "r²SCAN", "program": "dft", "known_error": "On metals of V to Ni other than oxides and halides in our tests, it told rightly whether a magnet has a net moment or is an antiferromagnet in 82 of 96, made strong magnets' net moments 14% too large on average, and gave moments to 13 of 22 that have no magnetic order."}, "notes": ["The moments are spins alone, and a site's is that within a sphere whose radius is about 0.4 of its atom's shortest bond.", "A label such as Mn1 counts that element's sites, in the structure's order.", "r²SCAN can give a metal moments that are too large, or that the real one lacks, and can choose the wrong order.", "r²SCAN's large moments on Mn made several metals' volumes over 5% too large in our tests."], "caution": "Some of these results are doubtful; see the notes after them.", "structure": {"origin_choice": 2, "cell": {"a": 3.868, "c": 6.293}, "sites": [["Mn", "2a", 0.75, 0.25, 0], ["Mn", "2c", 0.25, 0.25, 0.328], ["As", "2c", 0.25, 0.25, 0.7322]], "relaxed_in": "r²SCAN", "starting_structure": "a measured one from the Crystallography Open Database"}, "values": {"magnetic_order": "antiferromagnetic", "kind_of_order_is_decided_in_this_method": false, "net_moment_μB_per_formula_unit": 0.0, "site_moments_μB": {"Mn1": [3.36, -3.36], "Mn2": [3.99, -3.99], "As": [0.04, -0.04]}, "list_of_orders": [{"order": "the ground state's order (spins opposed in none of the Mn1–Mn1 pairs at 2.68 Å, all of the Mn1–Mn2 pairs at 2.87 Å and all of the Mn2–Mn2 pairs at 3.46 Å)", "energy_meV_per_magnetic_atom": -107}, {"order": "spins opposed in none of the Mn1–Mn1 pairs at 2.68 Å, all of the Mn1–Mn2 pairs at 2.87 Å and none of the Mn2–Mn2 pairs at 3.46 Å", "energy_meV_per_magnetic_atom": -100}, {"order": "spins opposed in none of the Mn1–Mn1 pairs at 2.68 Å, half of the Mn1–Mn2 pairs at 2.87 Å and all of the Mn2–Mn2 pairs at 3.46 Å", "energy_meV_per_magnetic_atom": -71}, {"order": "spins opposed in all of the Mn1–Mn1 pairs at 2.68 Å, half of the Mn1–Mn2 pairs at 2.87 Å and all of the Mn2–Mn2 pairs at 3.46 Å", "energy_meV_per_magnetic_atom": -23}, {"order": "parallel spins", "energy_meV_per_magnetic_atom": 0}]}, "measured": ["The measured magnetic order is antiferromagnetic (quoted by Karigerasi et al., arXiv:2008.01776, 2020).", "A real order can be non-collinear, or repeat over a longer distance than any of the few arrangements that are calculated."], "ground_state": {"method": "r²SCAN", "program": "dft", "energy_above_hull_meV_per_atom": 0}, "notes_on_the_results": {"notes": ["By their coarse meshes of k-points, the list's energies can be several meV off.", "Its volume ends 6% larger than in the measured structure from which it began, which is beyond the usual error.", "The magnetic order is undecided, since the lowest states are too close to rank with confidence. One of them has a net moment of 1.0 μB per formula unit, and the values are for another. Spins are parallel out to 2.73 Å, and opposed in all of the Mn1–Mn2 pairs at 2.83 Å and in all of the Mn2–Mn2 pairs at 3.49 Å. The spins form alternating (001) layers, 2.2 Å apart.", "This is the lowest state found from 14 collinear starts. The list's distances and energies, per Mn, are from rougher runs with fewer k-points, on the structure relaxed from parallel spins. With the two compared states relaxed and with the full k-points, this state lies 121 meV per Mn below parallel spins. The list leaves out further states, from −60 up."]}}